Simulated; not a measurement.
{"formula": "MgCr3(SO4)6", "space_group": "R3", "property": "band gap and magnetic moments under pressure", "method": {"name": "r²SCAN+U (U = 1 eV on Cr), from cells of slightly less and more volume with the shape and atoms relaxed, at 0 K", "program": "dft", "known_error": "In our tests of r²SCAN on nine mostly stiff crystals without moments, the gap's dE/d ln V was on average 1.0 eV from the measured one and its dE/dP 7 meV per GPa, though a soft crystal's error per GPa can be many times that, and those tests say nothing of a magnet's slopes."}, "notes": ["The remaining notes are on the crystal's structure and ground state.", "In our tests on oxides, the gap in r²SCAN with a U missed measured ones by 0.5 eV on average, and was about as often too wide as too narrow.", "r²SCAN+U can choose the wrong magnetic order, or give one to a crystal that really has none."], "caution": "Some of these results are doubtful; see the notes after them.", "structure": {"cell": {"a": 8.126, "c": 22.241}, "sites": [["Mg", "3a", 0, 0, 0.0002], ["Cr", "3a", 0, 0, 0.2055], ["Cr", "3a", 0, 0, 0.5108], ["Cr", "3a", 0, 0, 0.7138], ["S", "9b", 0.0422, 0.6683, 0.7758], ["S", "9b", 0.0459, 0.3746, 0.2734], ["O", "9b", 0.021, 0.8056, 0.053], ["O", "9b", 0.039, 0.2155, 0.9448], ["O", "9b", 0.082, 0.2182, 0.5604], ["O", "9b", 0.0983, 0.2317, 0.2563], ["O", "9b", 0.1405, 0.459, 0.331], ["O", "9b", 0.1664, 0.7075, 0.4361], ["O", "9b", 0.1902, 0.7531, 0.8232], ["O", "9b", 0.1913, 0.7484, 0.1288]], "relaxed_in": "r²SCAN+U (U = 1 eV on Cr)", "starting_structure": "a calculated one from the Materials Project"}, "values": {"gap_slope_with_pressure_meV_per_GPa": 2.1, "gap_slope_with_log_volume_eV": -0.12, "least_direct_gap_slope_with_log_volume_eV": -0.4, "log_moment_slope_with_log_volume": 0.21, "hydrostatic_bulk_modulus_GPa": 55.0}, "ground_state": {"method": "r²SCAN+U", "program": "dft", "energy_above_hull_meV_per_atom": 13, "band_gap_eV": 0.19, "magnetic_order": "ferromagnetic"}, "notes_on_the_results": {"notes": ["With 1% less and more volume (steps of 0.01 in ln V), and the shape and atoms relaxed, in the same magnetic order, the pressure changes by +0.56 and −0.54 GPa, which is a bulk modulus of 55.0 GPa. Each 1% of volume changes a by 0.36% and c by 0.28%.", "The r²SCAN+U gap changes by +1 meV when squeezed and by −1 meV when stretched, so dE/d ln V is −0.12 eV and dE/dP is 2.1 meV per GPa.", "The least direct gap changes by +4 meV when squeezed and by −4 meV when stretched, so its dE/d ln V is −0.40 eV and its dE/dP is 7.3 meV per GPa.", "The integral of the spin density's size, which is 0.26 μB per atom, changes by −0.21% when squeezed and by +0.21% when stretched, so d ln m/d ln V is 0.21. The net moment doesn't change.", "A slope of under 1 eV in the volume is within the method's error, so even its sign is unsure."]}, "run_times": {"this_property": ["r²SCAN+U relaxation in a fixed cell, 5 runs (34 atoms, 98 k-points, spin-polarised): from 44 s (2 steps) to 2.4 min (7 steps) on 16 vCPUs (AMD EPYC), summing to 7.2 min.", "r²SCAN+U single point with band energies, 3 runs (34 atoms, 98 k-points, bands at 70 k-points, spin-polarised): 56 to 82 s each on 16 vCPUs (AMD EPYC), summing to 3.5 min.", "Together these used 2.8 vCPU-hours."]}}